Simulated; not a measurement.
{"formula": "Ca2ZnSb", "space_group": "Amm2", "property": "relaxed structure and formation energy", "method": {"name": "r²SCAN+rVV10", "program": "dft"}, "notes": ["A learned potential took the relaxation's first steps, and DFT finished it. No distortion of lower symmetry was looked for, except any that an order of spins or orbitals brings, so the crystal may be unstable against one.", "The values with spin–orbit coupling rest on a further run, with no atom moved. All the others leave it out.", "The hull is built from a list of measured and predicted phases of these elements, in the same method. Most of those were relaxed by a learned potential and then loosely by DFT, which in a few left the potential's cell as it was.", "The states at the Fermi level are averaged over about 0.1 eV.", "A label such as Ca1 counts that element's sites, in the structure's order.", "The formation energy is relative to fcc Ca, hcp Zn and rhombohedral Sb.", "Our list of phases has no other structure of this formula, so none was compared."], "values": {"formation_energy_eV_per_atom": -0.778, "energy_above_hull_meV_per_atom": 114, "cohesive_energy_eV_per_atom": 3.01, "band_gap_eV": 0.0, "states_at_fermi_level_per_eV_per_atom": 0.24, "unenhanced_sommerfeld_coefficient_mJ_per_K2_per_mol_of_atoms": 0.58, "density_g_per_cm3": 4.04, "volume_Å3_per_atom": 27.49, "magnetic_order": "none", "formation_energy_with_spin_orbit_eV_per_atom": -0.778, "band_gap_with_spin_orbit_eV": 0.0, "states_at_fermi_level_with_spin_orbit_per_eV_per_atom": 0.24, "dimensions_of_bonding": 3, "is_polar": true, "nearest_neighbours_Å": {"Zn–Sb": 2.83, "Ca–Zn": 3.14}, "neighbours": {"Ca1": "3 Zn (1 at 3.14 and 2 at 3.37 Å), 4 Sb at 3.20 Å and 6 Ca (2 at 3.84 and 4 at 4.00 Å)", "Ca2": "4 Zn at 3.18 Å, 3 Sb (1 at 3.25 and 2 at 3.29 Å) and 6 Ca (2 at 3.84 and 4 at 4.00 Å)", "Zn": "2 Sb at 2.83 Å (101° apart) and 7 Ca (1 at 3.14, 4 at 3.18 and 2 at 3.37 Å)", "Sb": "2 Zn at 2.83 Å (101° apart) and 7 Ca (4 at 3.20, 1 at 3.25 and 2 at 3.29 Å)"}, "lowest_mixture_of_other_formulas": [{"formula": "Ca5Sb3", "space_group": "Pnma", "share_of_atoms": 0.667, "formation_energy_eV_per_atom": -1.196, "structure_is_from": "the Materials Project"}, {"formula": "CaZn2", "space_group": "Imma", "share_of_atoms": 0.167, "formation_energy_eV_per_atom": -0.307, "structure_is_from": "the Materials Project"}, {"formula": "CaZn5", "space_group": "P6/mmm", "share_of_atoms": 0.167, "formation_energy_eV_per_atom": -0.26, "structure_is_from": "the Materials Project"}], "energy_above_that_mixture_meV_per_atom": 114}, "structure": {"cell": {"a": 4.355, "b": 4.452, "c": 11.342}, "sites": [["Ca", "2a", 0, 0, 0], ["Ca", "2b", 0.5, 0, 0.2786], ["Zn", "2a", 0, 0, 0.7235], ["Sb", "2b", 0.5, 0, 0.5648]], "relaxed_in": "r²SCAN+rVV10", "before_relaxation": {"source": "a calculated one from the Alexandria database", "space_group": "Amm2", "cell": {"a": 4.418, "b": 4.479, "c": 11.451}, "sites": [["Ca", "2a", 0, 0, 0], ["Ca", "2b", 0.5, 0, 0.2774], ["Zn", "2a", 0, 0, 0.7247], ["Sb", "2b", 0.5, 0, 0.5627]]}}, "notes_on_the_results": {"notes": ["No moments survive from a start with parallel spins."], "on_the_method": {"known_error": "On compounds with a large volume per atom in our tests, it missed measured formation enthalpies by 0.06 eV per atom and volumes by 1.7% on average. Its competing phases and elements may have used any of our builds. Put on one zero, their energies agreed within 0.13 meV per atom in nine of ten, but about one magnetic run in fifty ended in another state."}}, "run_times": {"relaxation_and_ground_state": ["The learned potential PET-MAD, first guess at the structure, which DFT may not use (4 atoms): 12 s on 4 vCPUs (Intel Xeon).", "r²SCAN+rVV10 single point, 3 runs (4 atoms): from 8 s (270 k-points, light settings) to 14 s (270 k-points, spin-polarised, light settings) on 4 vCPUs (Intel Xeon), summing to 34 s.", "r²SCAN+rVV10 relaxation, 2 runs (4 atoms): 10 s (420 k-points, 5 steps) and 17 s (1,944 k-points, 4 steps) on 16 vCPUs (AMD EPYC).", "r²SCAN+rVV10 single point with band energies (4 atoms, 400 k-points, bands at 351 k-points): 7 s on 16 vCPUs (AMD EPYC).", "r²SCAN+rVV10 single point with density of states (4 atoms, 1,500 k-points): 11 s on 16 vCPUs (AMD EPYC).", "r²SCAN+rVV10+SOC single point with density of states (4 atoms, 1,500 k-points): 32 s on 16 vCPUs (AMD EPYC).", "Together these used 24 vCPU-minutes."]}}